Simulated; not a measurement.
{"material": "amorphous Si₇₈H₁₂O₁₀ at 2.380 g/cm³", "nominal_atomic_percent": {"H": 12.0, "O": 10.0, "Si": 78.0}, "how_its_cells_were_made": "Learned potentials (NEPs) cooled 6 melts of about 110 atoms (starting temperature 2400 to 2700 K) at 5.4 to 340 K/ps, at the stated density. Of several coolings of each, the amorphous one of lowest energy was annealed by the learned potential PET-MAD. The amorphous ones were 5 from NEP89 and 1 from the NEP fitted to PBEsol. VASP, in r²SCAN+rVV10 without spin, then relaxed each glass's atoms at 0 K. Springs hindered gas molecules from forming while it was hot, and O from bonding to C or H. The density is an input. So fast a quench leaves far more dangling bonds than a real film has, and the composition may really crystallise or unmix.", "cells": 6, "density": {"method": "It's an input.", "g_per_cm3": 2.38}, "pressure": {"method": "The static pressure at that density, in r²SCAN+rVV10 by our DFT code.", "known_error": "It was within 1.5 GPa of VASP's in 19 films. It depends on the quench, and isn't a prediction of a deposited film's stress.", "gpa": 3.6}, "thermal_conductivity": {"method": "Calculated by the harmonic theory of Allen and Feldman, in r²SCAN+rVV10 without spin, by our plane-wave PAW DFT code. That relaxed each cell's atoms again at its volume, to 0.003 eV/Å, and found its force constants by perturbation theory, at 500 eV and the k-point (¼, ¼, ¼). They were interpolated to 4×4×4 wavevectors. The long-ranged forces of the Born charges are left out in every cell, where the filled and empty levels at that k-point, which may be a defect's, lie within 0.5 eV, and the levels there are smeared by 0.05 eV. A mode's diffusivity sums its couplings to the others by the heat flux, and we gave that sum's delta function a Gaussian's standard deviation of 1.1 to 1.2 meV, which is four spacings of the lower half of the modes. The modes have Bose–Einstein statistics, and the structure is frozen at every temperature. Anharmonicity, the long free paths of sound waves, any electrons' heat and a film's interfaces are left out.", "known_error": "It failed its check, and can read far too low. For 17 films of silicon nitride, silicon and carbon at room temperature, it gave a median 0.7 of the measured value, and 0.4 to 1.0 for eight in ten. It told them apart no better than one constant does. Hydrogenated silicon came out at a third of the measured value, and a bulk diamond-like carbon at under a tenth. Three carbon films read 0.8 to 1.5 at room temperature, and 0.4 to 0.9 at 100 K.", "numerical_tests": "In tests on ten networks' cells, more k-points moved the value at 300 K by 1% or less, and the Born charges' forces by up to 3%. Twice the atoms raised silicon's by 11%. VASP's force constants, with our own sum, agreed within about 1% in one cell.", "cautions": ["Some of these results are doubtful; see the notes after them."], "at_300_k_w_per_m_k": 0.645, "its_standard_error_over_the_cells": 0.02, "by_cell_at_300_k_w_per_m_k": {"1": 0.633, "2": 0.641, "3": 0.686, "4": 0.579, "5": 0.719, "6": 0.609}, "thermal_diffusivity_at_300_k_mm2_per_s": 0.356, "by_temperature_w_per_m_k": {"100 K": 0.393, "150 K": 0.509, "200 K": 0.577, "250 K": 0.618, "300 K": 0.645, "400 K": 0.674, "500 K": 0.689, "600 K": 0.697}, "notes_on_the_results": {"cautions": ["In cells 1, 3, 5 and 6, halving or doubling the Gaussian changes the value at 100 K by 11 to 14%."]}}, "minimum_thermal_conductivity": {"method": "Cahill and Pohl's formula, for comparison, with the speeds of sound from Voigt's averages of VASP's r²SCAN+rVV10 elastic constants. For those a learned potential proposed how the ions follow a strain.", "known_error": "For 17 films, the value at 300 K was a median 0.75 of the measured one, and 0.55 to 1.5 for eight in ten. It told them apart no better than one constant does.", "longitudinal_and_transverse_speeds_km_per_s": [7.38, 4.13], "at_300_k_w_per_m_k": 1.1, "at_high_temperature_w_per_m_k": 1.3}, "thermodynamics": {"method": "Our harmonic sums over the same r²SCAN+rVV10 modes of our DFT code, at constant volume.", "known_error": "They weren't checked against measurements. They leave out anharmonicity, expansion, the glass transition and the configurational entropy.", "heat_capacity_j_per_g_k": {"100 K": 0.3, "150 K": 0.465, "200 K": 0.596, "250 K": 0.692, "300 K": 0.762, "400 K": 0.851, "500 K": 0.904, "600 K": 0.939}, "vibrational_entropy_at_300_k_j_per_k_and_mole_of_atoms": 18.0, "zero_point_energy_mev_per_atom": 83.1}, "vibrations": {"method": "Our sums over the same harmonic r²SCAN+rVV10 modes and Allen–Feldman diffusivities of our DFT code, with the cells pooled. A participation ratio is 1 where all atoms share a mode's energy equally.", "known_error": "They weren't checked against measurements. In four cells of various glasses, VASP's wavenumbers agreed within about 5 cm⁻¹ (root mean square). So small a cell describes the lowest band poorly, and overstates a localised mode's participation ratio.", "columns": ["per cent of the modes", "their mean diffusivity in mm²/s", "per cent of the conductivity at 300 K", "their mean participation ratio at Γ"], "by_wavenumber_per_cm": {"0 to 100": [5.2, 1.065, 21.3, 0.44], "100 to 200": [22.8, 0.498, 42.5, 0.48], "200 to 300": [10.7, 0.426, 15.8, 0.38], "300 to 400": [13.4, 0.284, 11.8, 0.4], "400 to 500": [20.1, 0.13, 7.1, 0.32], "500 to 600": [11.5, 0.049, 1.3, 0.16], "600 to 700": [5.2, 0.018, 0.2, 0.04], "700 to 800": [2.7, 0.014, 0.1, 0.06], "800 to 900": [1.0, 0.004, 0.0, 0.03], "900 to 1000": [1.3, 0.005, 0.0, 0.03], "1000 to 1100": [1.6, 0.009, 0.0, 0.04], "1100 to 1200": [0.5, 0.004, 0.0, 0.03], "1200 to 1300": [0.1, 0.0, 0.0, 0.01], "1400 to 1500": [0.1, 0.0, 0.0, 0.01], "1800 to 1900": [0.1, 0.0, 0.0, 0.01], "1900 to 2000": [0.1, 0.0, 0.0, 0.01], "2000 to 2100": [0.7, 0.0, 0.0, 0.01], "2100 to 2200": [2.0, 0.001, 0.0, 0.01], "2200 to 2300": [0.9, 0.0, 0.0, 0.01], "2300 to 2400": [0.2, 0.0, 0.0, 0.01]}}, "run_times": ["r²SCAN+rVV10 relaxation, perturbation theory and Allen–Feldman sums in our DFT code, 6 runs (106 to 113 atoms): 753 to 1,758 s each on 16 vCPUs (AMD EPYC)."]}